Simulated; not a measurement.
{"formula": "MgMn3Te4", "space_group": "P-4m2", "property": "electric field gradients and quadrupole couplings", "method": {"name": "r²SCAN+rVV10", "program": "dft", "known_error": "In our tests on 74 crystals, none a known magnet or with a U, 83 quadrupole couplings lay typically 10% from the measured ones, but small ones can be far off, and in four salts with nearly degenerate d orbitals Fe's Mössbauer splittings were mostly 1.6 to 3 times too large."}, "notes": ["The gradients are for atoms at rest. Vzz is the tensor's principal value of largest size. A coupling is the size of eQVzz/h, for the isotope's tabulated quadrupole moment Q (Stone, IAEA, INDC(NDS)-0833, 2021). A site's number counts its element's sites in the structure's order.", "Spin–orbit coupling is left out, which can move the gradients at and beside Te. In our tests it moved some heavy elements' by next to nothing, and Bi's in Bi₂Se₃ by over half.", "The gradients are those of the magnetic state, whose order, uneven filling of the orbitals or slight distortion can give a site a gradient or an asymmetry that the structure's symmetry forbids. Where it makes a site's atoms differ, the largest is given. An NQR line leaves out the hyperfine field of that order, which would split it.", "The remaining notes are on the crystal's structure and ground state.", "Without a U, the gap in r²SCAN+rVV10 of a compound with moments on an open d shell can be several times too narrow.", "With spin–orbit coupling a gap in r²SCAN+rVV10 is usually too narrow, so it needn't be nearer the real one than the gap without.", "r²SCAN+rVV10 can choose the wrong magnetic order, or give one to a crystal that really has none."], "values": {"sites": {"Mg": {"Vzz_1e21_V_per_m2": -0.197, "asymmetry": 0.0, "isotope": "25Mg", "quadrupole_coupling_size_MHz": 0.95, "highest_NQR_line_MHz": 0.285}, "Mn1": {"Vzz_1e21_V_per_m2": 0.132, "asymmetry": 0.0, "Vzz_axis": "along c", "isotope": "55Mn", "quadrupole_coupling_size_MHz": 1.06, "highest_NQR_line_MHz": 0.317}, "Mn2": {"Vzz_1e21_V_per_m2": -0.125, "asymmetry": 0.34, "Vzz_axis": "at right angles to c", "isotope": "55Mn", "quadrupole_coupling_size_MHz": 0.997, "highest_NQR_line_MHz": 0.293}, "Te1": {"Vzz_1e21_V_per_m2": -2.77, "asymmetry": 0.46}, "Te2": {"Vzz_1e21_V_per_m2": -0.66, "asymmetry": 0.56}}}, "structure": {"cell": {"a": 4.462, "c": 12.656}, "sites": [["Mg", "1a", 0, 0, 0], ["Mn", "1d", 0, 0, 0.5], ["Mn", "2f", 0.5, 0.5, 0.2537], ["Te", "2g", 0, 0.5, 0.1307], ["Te", "2g", 0, 0.5, 0.6231]], "relaxed_in": "r²SCAN+rVV10", "starting_structure": "a calculated one from the Alexandria database"}, "ground_state": {"method": "r²SCAN+rVV10", "program": "dft", "energy_above_hull_meV_per_atom": 25, "magnetic_order": "antiferromagnetic"}, "notes_on_the_results": {"notes": ["By Löwdin's projections, Mn1's d orbitals hold 5.37 electrons, and dxy + dx²−y² − (dxz + dyz)/2 − dz² is 0.00, with z along the axis of Vzz; Mn2's d orbitals hold 5.37 electrons, and dxy + dx²−y² − (dxz + dyz)/2 − dz² is 0.00, with z along the axis of Vzz. These counts move charge from anions to cations, so they compare only between sites with like neighbours, and to about 0.03 electron. A positive imbalance makes Vzz more positive, but uneven p orbitals, which aren't counted, often outweigh it."]}, "run_times": {"this_property": ["r²SCAN+rVV10 single point with electric field gradients (16 atoms, 72 k-points, spin-polarised): 32 s on 16 vCPUs (AMD EPYC).", "r²SCAN+rVV10 single point (16 atoms, 72 k-points, spin-polarised): 40 s on 16 vCPUs (AMD EPYC).", "Together these used 19 vCPU-minutes."]}}